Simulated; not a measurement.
{"formula": "Ba3Zn6Si4TeO20", "space_group": "C2/m", "property": "elastic stiffness", "method": {"name": "r²SCAN, from the stresses under strains of about 1% with the atoms relaxed, at 0 K", "program": "dft", "known_error": "In our tests of r²SCAN on semiconductors and insulators without moments, the bulk modulus was typically 6% from the measured one (167 crystals), and the shear modulus 4%, mostly too high (57)."}, "notes": ["The constants are the independent ones, in Voigt's notation, with x along a and y in the plane of a and b.", "The first three moduli are a polycrystal's, as Hill's means of Reuss's and Voigt's bounds, and they give the sound speeds and the Debye temperature. The hydrostatic bulk modulus is a single crystal's, in the limit of zero pressure. The minimum conductivity is Cahill's estimate of what vibrations alone would carry in the same solid fully disordered, at high temperature, and isn't the crystal's.", "An elastically stable crystal can still have unstable vibrations.", "The values leave out spin–orbit coupling.", "The remaining notes are on the crystal's structure and ground state.", "The gap in r²SCAN is typically 20 to 30% too narrow, by our tests."], "structure": {"cell": {"a": 15.968, "b": 11.499, "c": 5.139, "beta": 107.24}, "sites": [["Ba", "2a", 0, 0, 0], ["Ba", "4i", 0.2873, 0, 0.2514], ["Zn", "4h", 0, 0.3444, 0.5], ["Zn", "8j", 0.1435, 0.2798, 0.1717], ["Si", "8j", 0.1498, 0.131, 0.6575], ["Te", "2b", 0, 0.5, 0], ["O", "4i", 0.1101, 0, 0.5346], ["O", "4i", 0.4298, 0, 0.633], ["O", "8j", 0.0707, 0.3818, 0.8931], ["O", "8j", 0.09, 0.2258, 0.4488], ["O", "8j", 0.141, 0.1362, 0.9639], ["O", "8j", 0.2493, 0.3657, 0.3406]], "relaxed_in": "r²SCAN", "starting_structure": "a calculated one from the Materials Project"}, "values": {"bulk_modulus_GPa": 110, "shear_modulus_GPa": 46.1, "young_modulus_GPa": 121, "poisson_ratio": 0.32, "elastically_stable": true, "elastic_constants_GPa": {"C11": 148, "C12": 77.6, "C13": 76.1, "C22": 176, "C23": 93.5, "C33": 180, "C44": 53.2, "C55": 54.2, "C66": 40.8, "C15": 6.7, "C25": 3.9, "C35": -4.1, "C46": 4.4}, "density_g_per_cm3": 5.03, "hydrostatic_bulk_modulus_GPa": 109, "bulk_modulus_bounds_GPa": [109, 111], "shear_modulus_bounds_GPa": [45.5, 46.7], "universal_anisotropy_index": 0.16, "bulk_over_shear_modulus": 2.38, "young_moduli_along_x_y_z_GPa": [104, 114, 118], "linear_compressibilities_along_x_y_z_per_TPa": [4.18, 2.55, 2.46], "longitudinal_sound_speed_km_per_s": 5.84, "transverse_sound_speed_km_per_s": 3.03, "mean_sound_speed_km_per_s": 3.39, "debye_temperature_K": 426, "minimum_lattice_thermal_conductivity_W_per_m_K": 1.2}, "measured": ["Measured on Ba3Zn6(TeO6)(Si2O7)2 (monoclinic): density 5.025 g/cm³ (X-ray)."], "ground_state": {"method": "r²SCAN", "program": "dft", "energy_above_hull_meV_per_atom": 0, "magnetic_order": "none"}, "run_times": {"this_property": ["r²SCAN relaxation in a fixed cell for the elastic constants, 9 runs (34 atoms, 45 k-points): from 16 s (1 step) to 44 s (6 steps) on 16 vCPUs (AMD EPYC), summing to 4.9 min."]}}